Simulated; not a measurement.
{"material": "AuSn4", "space_group": "Ccce (68)", "method": "Plane-wave PAW DFT in our DFT code, on a perfect, fully ordered crystal, which may really be disordered, or stable only at another pressure or temperature. The main method, r²SCAN, relaxed it at 0 K within its space group, and searched its primitive cell for a lower electronic or magnetic state. Its Fermi surface is in r²SCAN, PBEsol, LAK (the meta-GGA of Lebeda, Aschebrock and Kümmel), HSE06 and r²SCAN with spin–orbit coupling, all from that structure and any moments, with no further search. Spin–orbit coupling is left out unless it's named. The interpolated bands were cut into sheets at a row of energies, for a thermal mean at 295 K, and Chambers's formula was summed over the electrons' semiclassical orbits on them, without magnetic breakdown. Except in any section on phonons, the scattering isn't calculated. Every state is assumed to have either the same mean free path λ or the same relaxation time, whose size then cancels from the weak-field Hall coefficient. In r²SCAN, PBEsol, LAK, HSE06 and r²SCAN with spin–orbit coupling the sheets are the program's coarser ones, since the run with the usual ones failed. The Hall tensors for assumed scattering in r²SCAN, PBEsol, LAK, HSE06 and r²SCAN with spin–orbit coupling, at 295 K, and any bands' parts of them, come instead from further runs, in which our own code summed the weak-field limit of Chambers's formula over the sheets' triangles, with no orbits. Those sheets were cut at the usual accuracy.", "definitions": "The Hall tensor R is that of E = (R B) × J, and is negative for electrons. Its mean is a third of its trace. The Hall density is 1/|eR|, from that mean, and counts the carriers only for a single round pocket. ρλ is the resistivity times an equal path, and its mean is that of the mean conductivity. The Hall mobility is the size of the mean R over the mean resistivity, so in an anisotropic metal it mixes directions. It's left out where the anisotropy is extreme, or puts it above the mobility for every choice of axes. The ballistic conductance is per area of the named plane. x lies along a, y in the plane of a and b, and z at right angles to both.", "tests": "Our tests, as shares of a Hall tensor's largest component (or of 0.5e-10 m³/C, if that is more), for assumed scattering: in the main method, finer meshes and sheets moved about 4,000 metals' tensors at 0 K by a median 0.3%, about one in 100 by over 10%, and the worst by 56%. Our own sum over the triangles stands in for the orbits where the usual sheets failed, where ρλ differs over tenfold between directions, or where the tensors at 0 and 295 K lie very far apart. In PBEsol, VASP with BoltzTraP2 repeated 131 cells of up to 8 atoms within a median 2.5% for equal paths and 5% for equal times, though a tenth were over about 20% off, and the worst 73%. The finer settings moved the mean transverse magnetoresistance at 100 T nm by a median 0.3% of itself and up to 20%, where it's over 0.001%. HSE06's k-mesh is twice as coarse as the others', and neither it nor the phonons' meshes were tested.", "lab_check": "Our Hall coefficients missed their lab check, which was fixed beforehand for equal paths. In 15 nonmagnetic compounds at room temperature, two of them silicides and none an aluminide, the main method's differed from the measured ones by a median 59%, with one sign wrong, and 5 of 14 elements' signs were wrong too. For equal times the compounds' differed by 57%, with no sign wrong. With the phonons' own scattering they differed by 39%, with no sign wrong, in the 14 that gave a value. Most of the measurements are of films or were read off figures, and three doubtful ones were left out. Other studies of three of our worst misses, which we looked for only afterwards, differ from those used by up to tenfold and lie nearer to ours, so these figures may overstate our errors up to twofold.", "series": ["The Au–Sn system: Hall coefficients", "Crystals in Ccce with 8 Sn and 2 X in the primitive cell: Hall coefficients"], "doubts": ["Some of these results are doubtful; see the notes after them."], "with_the_phonons'_scattering": "Its phonons weren't calculated, so its stability is unchecked too.", "Hall_coefficient_at_295_K_for_assumed_scattering_1e-10_m3_C": {"r²SCAN": {"equal_mean_free_paths": {"field along a": 0.7, "field along b": -0.626, "field along c": -1.18, "mean": -0.368}, "equal_relaxation_times": {"field along a": 1.25, "field along b": -1.45, "field along c": -0.488, "mean": -0.227}}, "PBEsol": {"equal_mean_free_paths": {"field along a": 1.86, "field along b": 0.6, "field along c": -1.01, "mean": 0.481}, "equal_relaxation_times": {"field along a": 1.65, "field along b": 0.258, "field along c": -0.46, "mean": 0.481}}, "LAK": {"equal_mean_free_paths": {"field along a": 0.266, "field along b": -1.78, "field along c": -1.29, "mean": -0.935}, "equal_relaxation_times": {"field along a": 1.3, "field along b": -3.12, "field along c": -0.154, "mean": -0.657}}, "HSE06": {"equal_mean_free_paths": {"field along a": 1.02, "field along b": -0.961, "field along c": -1.15, "mean": -0.365}, "equal_relaxation_times": {"field along a": 1.34, "field along b": -1.59, "field along c": -0.472, "mean": -0.239}}, "r²SCAN with spin–orbit coupling": {"equal_mean_free_paths": {"field along a": 0.861, "field along b": -1.83, "field along c": -1.69, "mean": -0.887}, "equal_relaxation_times": {"field along a": 2.19, "field along b": -3.29, "field along c": -0.691, "mean": -0.597}}}, "its_mean_for_equal_paths": {"sign": "The methods disagree on its sign.", "range_across_methods_1e-10_m3_C": 1.42, "as_percent_of_their_mean_size": 230.0}, "from_that_mean": {"r²SCAN": {"sign": "as of electrons", "Hall_density_1e22_per_cm3": 17.0, "Hall_density_per_atom": 4.33, "Hall_mobility_for_each_nm_of_path_cm2_V_s": 0.257}, "PBEsol": {"sign": "as of holes", "Hall_density_1e22_per_cm3": 13.0, "Hall_density_per_atom": 3.31, "Hall_mobility_for_each_nm_of_path_cm2_V_s": 0.362}, "LAK": {"sign": "as of electrons", "Hall_density_1e22_per_cm3": 6.67, "Hall_density_per_atom": 1.7, "Hall_mobility_for_each_nm_of_path_cm2_V_s": 0.614}, "HSE06": {"sign": "as of electrons", "Hall_density_1e22_per_cm3": 17.1, "Hall_density_per_atom": 4.36, "Hall_mobility_for_each_nm_of_path_cm2_V_s": 0.257}, "r²SCAN with spin–orbit coupling": {"sign": "as of electrons", "Hall_density_1e22_per_cm3": 7.04, "Hall_density_per_atom": 1.8, "Hall_mobility_for_each_nm_of_path_cm2_V_s": 0.571}}, "by_band_in_r²SCAN_for_equal_paths": {"about": "The bands near the Fermi level, upwards in energy, but for those with next to no part. Two that a screw axis sticks together on a face of the zone count as one.", "bands": [{"percent_of_the_conductivity": 2.0, "part_of_the_mean_Hall_coefficient_1e-10_m3_C": 0.566}, {"percent_of_the_conductivity": 43.0, "part_of_the_mean_Hall_coefficient_1e-10_m3_C": 3.71}, {"percent_of_the_conductivity": 49.4, "part_of_the_mean_Hall_coefficient_1e-10_m3_C": -3.26}, {"percent_of_the_conductivity": 5.1, "part_of_the_mean_Hall_coefficient_1e-10_m3_C": -1.21}, {"percent_of_the_conductivity": 0.5, "part_of_the_mean_Hall_coefficient_1e-10_m3_C": -0.178}]}, "magnetoresistance": {"about": "The rise of the resistivity in a field, in % and to no finer than 0.001, for equal paths. It depends only on the field times the path. A mean is over fields and currents along x, y and z. These values have no lab check.", "transverse_mean": {"r²SCAN": {"100 T nm": 5.1, "1000 T nm": 92.0}, "PBEsol": {"100 T nm": 5.4, "1000 T nm": 98.0}, "LAK": {"100 T nm": 4.8, "1000 T nm": 85.0}, "HSE06": {"100 T nm": 5.1, "1000 T nm": 91.0}, "r²SCAN with spin–orbit coupling": {"100 T nm": 4.3, "1000 T nm": 86.0}}, "longitudinal_mean": {"r²SCAN": {"100 T nm": 2.3, "1000 T nm": 31.0}, "PBEsol": {"100 T nm": 2.4, "1000 T nm": 31.0}, "LAK": {"100 T nm": 2.2, "1000 T nm": 31.0}, "HSE06": {"100 T nm": 2.3, "1000 T nm": 31.0}, "r²SCAN with spin–orbit coupling": {"100 T nm": 1.9, "1000 T nm": 30.0}}, "in_r²SCAN_at_100_T_nm": {"field along x": {"current along x": 2.0, "current along y": 4.7, "current along z": 4.1}, "field along y": {"current along x": 5.4, "current along y": 2.4, "current along z": 5.6}, "field along z": {"current along x": 5.0, "current along y": 5.5, "current along z": 2.4}}}, "Fermi_surface": {"r²SCAN": {"rho_lambda_1e-16_ohm_m2": {"along a": 12.9, "along b": 15.0, "along c": 15.3, "mean": 14.3}, "mean_speed_1e5_m_s": 9.03, "ballistic_conductance_1e15_S_m2": {"(001)": 0.495, "(100)": 0.55, "(010)": 0.499, "(110)": 0.554, "(101)": 0.524, "(011)": 0.507, "(111)": 0.528}}, "PBEsol": {"rho_lambda_1e-16_ohm_m2": {"along a": 12.1, "along b": 13.7, "along c": 14.3, "mean": 13.3}, "mean_speed_1e5_m_s": 8.71, "ballistic_conductance_1e15_S_m2": {"(001)": 0.532, "(100)": 0.588, "(010)": 0.542, "(110)": 0.594, "(101)": 0.561, "(011)": 0.545, "(111)": 0.566}}, "LAK": {"rho_lambda_1e-16_ohm_m2": {"along a": 13.6, "along b": 16.2, "along c": 16.3, "mean": 15.2}, "mean_speed_1e5_m_s": 9.06, "ballistic_conductance_1e15_S_m2": {"(001)": 0.464, "(100)": 0.519, "(010)": 0.464, "(110)": 0.521, "(101)": 0.495, "(011)": 0.476, "(111)": 0.498}}, "HSE06": {"rho_lambda_1e-16_ohm_m2": {"along a": 12.8, "along b": 14.9, "along c": 15.3, "mean": 14.2}, "mean_speed_1e5_m_s": 9.88, "ballistic_conductance_1e15_S_m2": {"(001)": 0.496, "(100)": 0.556, "(010)": 0.503, "(110)": 0.558, "(101)": 0.527, "(011)": 0.508, "(111)": 0.53}}, "r²SCAN with spin–orbit coupling": {"rho_lambda_1e-16_ohm_m2": {"along a": 14.1, "along b": 16.2, "along c": 16.6, "mean": 15.5}, "mean_speed_1e5_m_s": 8.46, "ballistic_conductance_1e15_S_m2": {"(001)": 0.458, "(100)": 0.507, "(010)": 0.462, "(110)": 0.508, "(101)": 0.483, "(011)": 0.467, "(111)": 0.485}}}, "at_0_K": {"Hall_coefficient_1e-10_m3_C": {"r²SCAN": {"equal_mean_free_paths": {"field along a": -0.348, "field along b": -0.845, "field along c": -1.09, "mean": -0.762}, "equal_relaxation_times": {"field along a": 0.994, "field along b": -1.43, "field along c": -0.204, "mean": -0.214}}}, "largest_change_of_a_component_with_finer_meshes_and_sheets_in_r²SCAN": {"equal_mean_free_paths": {"1e-10_m3_C": 0.009, "percent_of_the_largest_component": 0.8}, "equal_relaxation_times": {"1e-10_m3_C": 0.007, "percent_of_the_largest_component": 0.5}}}, "copper_calculated_likewise": {"Hall_coefficient_at_295_K_1e-10_m3_C": {"with_the_phonons'_scattering": {"r²SCAN": -0.399, "PBEsol": -0.389, "RPBE": -0.477}, "equal_mean_free_paths": {"r²SCAN": -0.357, "PBEsol": -0.358, "LAK": -0.35, "HSE06": -0.375}, "equal_relaxation_times": {"r²SCAN": -0.452, "PBEsol": -0.453, "LAK": -0.444, "HSE06": -0.472}}, "transverse_magnetoresistance_at_100_T_nm_percent": {"r²SCAN": 0.027, "PBEsol": 0.027, "LAK": 0.027, "HSE06": 0.028}}, "structure_in_r²SCAN": {"conventional_cell": {"lengths_A": [6.5444, 11.9498, 6.5227], "angles_deg": [90.0, 90.0, 90.0]}, "primitive_vectors_A": [[3.2722, -5.9749, 0.0], [3.2722, 5.9749, 0.0], [0.0, 0.0, 6.5227]], "fractional_sites": [["Au", 0.5, 0.5, 0.0], ["Au", 0.0, 0.0, 0.5], ["Sn", 0.7971, 0.5351, 0.3343], ["Sn", 0.2029, 0.4649, 0.3343], ["Sn", 0.4649, 0.2029, 0.6657], ["Sn", 0.5351, 0.7971, 0.6657], ["Sn", 0.7029, 0.9649, 0.1657], ["Sn", 0.2971, 0.0351, 0.1657], ["Sn", 0.0351, 0.2971, 0.8343], ["Sn", 0.9649, 0.7029, 0.8343]]}, "notes_on_the_results": {"doubts": ["In HSE06 the program warned of a possible lower state, with a gap or unpaired spins, though true metals can get that warning too. None was searched for.", "In r²SCAN its bands' parts of the mean Hall coefficient for equal paths nearly cancel, so unequal scattering could change even its sign."]}, "run_times": ["r²SCAN relaxation of the crystal, with a search for lower electronic states, in our DFT code (10 atoms): 251 s on 32 vCPUs (AMD EPYC 9755).", "r²SCAN Fermi sheets at 295 K, with their orbits in a magnetic field, in our DFT code, in which at least one calculation stopped for want of memory: 247 s on 16 vCPUs (Intel Xeon).", "r²SCAN Fermi sheets at 295 K, with their orbits in a magnetic field, in our DFT code (10 atoms): 207 s on 16 vCPUs (Intel Xeon).", "r²SCAN Fermi sheets at 0 K, with their orbits in a magnetic field, in our DFT code, 2 runs (10 atoms): 34 to 326 s each on 16 vCPUs (AMD EPYC 9R45, Intel Xeon).", "PBEsol Fermi sheets at 295 K, with their orbits in a magnetic field, in our DFT code, in which at least one calculation stopped for want of memory: 240 s on 16 vCPUs (Intel Xeon).", "PBEsol Fermi sheets at 295 K, with their orbits in a magnetic field, in our DFT code (10 atoms): 169 s on 16 vCPUs (Intel Xeon).", "LAK Fermi sheets at 295 K, with their orbits in a magnetic field, in our DFT code, in which at least one calculation stopped for want of memory: 176 s on 16 vCPUs (Intel Xeon).", "LAK Fermi sheets at 295 K, with their orbits in a magnetic field, in our DFT code (10 atoms): 123 s on 16 vCPUs (Intel Xeon).", "HSE06 Fermi sheets at 295 K, with their orbits in a magnetic field, in our DFT code, in which at least one calculation stopped for want of memory: 373 s on 16 vCPUs (Intel Xeon).", "HSE06 Fermi sheets at 295 K, with their orbits in a magnetic field, in our DFT code (10 atoms): 291 s on 16 vCPUs (Intel Xeon).", "r²SCAN with spin–orbit coupling Fermi sheets at 295 K, with their orbits in a magnetic field, in our DFT code, in which at least one calculation stopped for want of memory: 461 s on 16 vCPUs (Intel Xeon).", "r²SCAN with spin–orbit coupling Fermi sheets at 295 K, with their orbits in a magnetic field, in our DFT code (10 atoms): 223 s on 16 vCPUs (AMD EPYC 9755).", "r²SCAN Fermi sheets at 295 K, for the sum over their triangles, in our DFT code (10 atoms): 602 s on 16 vCPUs (AMD EPYC).", "PBEsol Fermi sheets at 295 K, for the sum over their triangles, in our DFT code (10 atoms): 457 s on 16 vCPUs (AMD EPYC).", "LAK Fermi sheets at 295 K, for the sum over their triangles, in our DFT code (10 atoms): 569 s on 16 vCPUs (AMD EPYC).", "HSE06 Fermi sheets at 295 K, for the sum over their triangles, in our DFT code (10 atoms): 2,384 s on 16 vCPUs (Intel Xeon).", "r²SCAN with spin–orbit coupling Fermi sheets at 295 K, for the sum over their triangles, in our DFT code (10 atoms): 1,192 s on 16 vCPUs (AMD EPYC)."]}